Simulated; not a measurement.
{"formula": "CuNb3O8", "space_group": "P2_1/c", "property": "relaxed structure and ground state", "method": {"name": "RPBE", "program": "dft", "in_general": "The crystal is relaxed with density functional theory in a plane-wave PAW code, using RPBE, a GGA functional, with spin. DFT starts from a learned potential's guess (PET-MAD or PET-OMat) where that lies near the starting structure, and from the starting structure too where the guess goes far. A few collinear magnetic orders are tried wherever a moment survives, and the relaxation keeps the starting symmetry unless such an order lowers it. All this is at 0 K, for perfectly ordered crystals, without zero-point energy, spin–orbit coupling, a Hubbard U or long-range dispersion forces."}, "values": {"volume_Å3_per_atom": 12.44, "density_g_per_cm3": 5.23, "formation_energy_eV_per_atom": -2.182, "band_gap_eV": 0.86, "least_direct_gap_eV": 0.9, "magnetic_order": "none"}, "structure": {"cell": {"a": 7.771, "b": 5.094, "c": 15.724, "beta": 106.45}, "sites": [["Cu", "4e", 0.221, 0.2386, 0.0727], ["Nb", "4e", 0.0198, 0.7313, 0.1663], ["Nb", "4e", 0.2511, 0.7387, 0.4241], ["Nb", "4e", 0.4943, 0.2287, 0.3332], ["O", "4e", -0.0052, 0.0541, 0.1006], ["O", "4e", 0.0796, 0.5891, 0.7813], ["O", "4e", 0.1445, 0.0607, 0.4475], ["O", "4e", 0.232, 0.5974, 0.1533], ["O", "4e", 0.2913, 0.0817, 0.8465], ["O", "4e", 0.3449, 0.6042, 0.5373], ["O", "4e", 0.4215, 0.0609, 0.2242], ["O", "4e", 0.452, 0.5747, 0.8997]], "relaxed_in": "RPBE", "starting_structure": "a calculated one from the Materials Project", "before_relaxation": {"space_group": "P2_1/c", "cell": {"a": 7.662, "b": 5.101, "c": 15.563, "beta": 107.17}, "sites": [["Cu", "4e", 0.2339, 0.2418, 0.0778], ["Nb", "4e", 0.0171, 0.7404, 0.1649], ["Nb", "4e", 0.2486, 0.7458, 0.4241], ["Nb", "4e", 0.492, 0.2355, 0.3327], ["O", "4e", 0.0027, 0.067, 0.0993], ["O", "4e", 0.0844, 0.585, 0.784], ["O", "4e", 0.1484, 0.0722, 0.4522], ["O", "4e", 0.2338, 0.5978, 0.1534], ["O", "4e", 0.2803, 0.0804, 0.8453], ["O", "4e", 0.348, 0.5996, 0.5389], ["O", "4e", 0.4165, 0.0695, 0.2192], ["O", "4e", 0.4578, 0.5749, 0.9]]}}, "notes_on_the_results": {"notes": ["Relaxed CuNb₃O₈: space group P2_1/c, 48 atoms in the primitive cell, 12.44 Å³ per atom, 5.23 g/cm³", "Neighbours: Cu has 6 O (4 at 2.14 to 2.21 and 2 at 2.61 to 2.63 Å) [CuO₆ octahedron, uneven bonds, angles 71 to 111°; 2 more O at 3.14 to 3.22 Å]. Nb1 and Nb2 have 6 O (5 at 1.85 to 2.11 and 1 at 2.43 to 2.55 Å) [NbO₆ octahedron, uneven bonds, angles 72 to 107°]. Nb3 has 6 O at 1.85 to 2.23 Å [NbO₆ octahedron, uneven bonds, angles 76 to 107°]. O1 and O3 have 2 Nb at 1.92 to 2.07 Å and 1 Cu at 2.14 to 2.15 Å. O2 has 3 Nb (1 at 1.96, 1 at 2.07 and 1 at 2.43 Å, the nearest two 136° apart). O4 and O6 have 2 Nb (1 at 1.85 and 1 at 2.18 to 2.23 Å) and 1 Cu at 2.14 to 2.21 Å. O5 has 3 Nb (1 at 1.91, 1 at 2.11 and 1 at 2.55 Å, the nearest two 136° apart). O7 has 2 Nb at 1.85 and 2.11 Å (136° apart) and 1 Cu at 2.61 Å. O8 has 2 Nb at 1.94 and 1.96 Å (139° apart) and 1 Cu at 2.63 Å. The shortest Nb–Nb distance is 3.32 Å and Cu–Nb 3.39 Å.", "Formation energy: −2.182 eV per atom, from fcc Cu (space group Fm-3m), bcc Nb (space group Im-3m) and O₂ molecules.", "Magnetism: no moments. No lower state came from starting with parallel or opposed spins.", "Band gap (RPBE): 0.86 eV, indirect, from a point near k = (0.41, 0.35, −0.71) to a point near k = (0, 0.29, 0). The least direct gap is 0.90 eV, at a point near k = (0.36, 0.2, −0.45). Here k is in the reciprocal axes of the conventional cell."]}, "run_times": {"this_calculation": ["The learned potential PET-MAD, first guess at the structure, which DFT may not use (48 atoms): 20 s on 4 vCPUs (Intel Xeon).", "RPBE single point, 4 runs (48 atoms): from 10 s (18 k-points, spin-polarised) to 20 s (24 k-points, spin-polarised, light settings) on 16 vCPUs (AMD EPYC), summing to 64 s.", "RPBE single point (48 atoms, 24 k-points, light settings): 30 s on 4 vCPUs (Intel Xeon).", "RPBE relaxation (48 atoms, 36 k-points, 9 steps): 92 s on 16 vCPUs (AMD EPYC).", "RPBE single point with band energies, 2 runs (48 atoms, 40 k-points): 1.7 min (bands at 79 k-points) and 2.2 min (bands at 102 k-points) on 16 vCPUs (Intel Xeon).", "Together these used 1.8 vCPU-hours."]}}